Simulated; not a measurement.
{"step": "Ge–H + H in a bond of the channel → bare Ge + H₂, in a cell of charge +1", "site": "a dangling bond on Ge, backed by two Ge and one O", "place": "0.9 Å into the Ge from interface 1, the upper (001) face of Ge under Al₂O₃", "stack": "Al₂O₃ on Ge(001)", "series": ["H that takes the H off one passivated site (at H102, a dangling bond on Ge, backed by two Ge and one O) in a stack of Al₂O₃ on Ge(001), by that H", "the step X–H + H in a bond of the channel → bare X + H₂, in a cell of charge +1 (X is the site's own atom), at the dangling bonds in a stack of Al₂O₃ on Ge(001)"], "model": "The clean cell has 242 atoms and is 11.4 × 11.4 Å in the plane. It repeats 17 Å of Ge and 13 Å of amorphous Al₂O₃, with no vacuum. The cell is a periodic stack of 17 Å of Ge(001), at its own r²SCAN lattice in the plane, and 13 Å of amorphous Al₂O₃, of about 3.1 g/cm³. The channel's two faces have 25 Ge–O and 4 Ge–H bonds, and 2 Ge–Ge between their own atoms. The film has just enough oxygen to close every shell. The learned potentials NEP89 and PET-MAD melted the film and cooled it over about 140 ps, with restraints that kept the faces' chosen bonds, the layers and a small dipole, and kept it from crystallising. It was chosen from several such quenches for a clean gap and a weak field in the channel, in r²SCAN. r²SCAN made and undid 12 defects in it, to let it settle, and relaxed its atoms and its period. A real interface has many local structures, and this is only one model. ", "method": "Plane-wave PAW DFT in our DFT code, with waves that fade out about a cutoff of 510 eV and end at 561, the one k-point (¼, ¼, ¼) and 0.01 eV of Gaussian smearing. A model of springs sketched routes for this step, with its possible partners and the sides from which they meet. A learned potential followed those, and proposed 4 routes. The meta-GGA r²SCAN took a single point at each one's top, and relaxed the ends of each, with all atoms free in a fixed lattice. It ran a climbing-image nudged elastic band of five inner images on 3 of them, and the one with about the lowest top is given, with a preference for the named bonds and for low ends. The screened hybrid HSE06 then relaxed that route's ends and band again. The values in the double range-separated hybrid HISS are single points on HSE06's structures. A charge's periodic images are removed by this study's own solution of Komsa and Pasquarello's model for layered dielectrics. A band edge is the bulk's in the same functional, lined up by the potential in its layer. Every functional's start, top and end were solved with a search for lower electronic states. This is one step at one site of one model, and another mechanism can be lower. The energies have no vibrations, tunnelling or temperature.", "known_errors": "Against 10 measured activation energies of H₂'s reaction with dangling bonds and of the H's loss, with zero-point terms, HSE06 was 0.35 eV off on average (16% of their size). That missed our marks, but beat predicting no change between like cases. The others' mean misses were: HISS 0.36 eV (17%), r²SCAN 0.39 eV (18%). At the Si and Ge of a channel, its barriers counted from H₂ in the gas were on average 0.33 eV too low (21%), and its energies to free an H atom 0.48 eV too high (18%). Some of the measured barriers count from H₂ dissolved in the oxide, which could move that first error by 0.1 eV (6%) either way. Those are all in Si, SiGe, SiC or SiO₂, and no other material's, passivant's or step's energy was checked. This stack's HSE06 barrier for holes from Ge into amorphous Al₂O₃, as a mean over its interfaces, is 0.90 eV (28%) under one laboratory's measurement. In 162 cases drawn at random, a wider search from another seed found a top over 0.1 eV lower in r²SCAN for 11, by up to 1.05 eV (65% of its barrier). In 124 cases, VASP's r²SCAN barrier on the same structures differed by 0.01 eV on average (0.9%). A site alone was relaxed once from the clean stack's structure, with no search for lower forms. ", "notes": ["In HSE06 the step between the relaxed ends differs from its name, as Ge86–Ge94 also breaks.", "The two paths differ in whether Ge86–Ge94 changes, so some of the functionals' spread may come from that.", "In HSE06, HISS and r²SCAN the end has two holes in the stack's own bands, or on atoms further from the site. Its energy then may depend on this thin cell, so no barrier or reaction energy uses it."], "conventions": "The reaction energy is the end's less the start's. Each is this route's own local minimum, with the reactants or the products side by side, and their lowest form can lie well under it. Atoms keep their numbers in the clean stack, but for added ones and the site's own H, which follow those, and z runs across the layers. Each near atom is given in one periodic image, so a bond may cross the cell's edge. An IAO charge is an atom's charge in our DFT code's intrinsic atomic orbitals. This thin cell's gap is wider than the bulk's, so it can hold a carrier on atoms that it would leave in a thick layer.", "bonds_in_HSE06": {"broken": ["Ge86–Ge94", "Ge88–H244", "Ge91–H243", "Ge91–H244"], "formed": ["Ge88–Ge91", "H243–H244"]}, "barrier_eV": {"HSE06": 0.92, "HISS": 1.07, "r²SCAN": 0.9}, "eV over the neutral dangling bond alone, H₂ in the gas and a hole at the valence edge of Ge": {"start": {"HSE06": 0.62, "HISS": 0.43, "r²SCAN": 0.79}, "top": {"HSE06": 1.54, "HISS": 1.5, "r²SCAN": 1.69}}, "agreement_of_the_functionals": {"spread_of_the_barrier": "0.17 eV, or 18% of HSE06's barrier"}, "paths": {"HSE06": {"distance_along_it_angstrom": [0.0, 1.78, 2.92, 3.89, 6.0, 7.31, 8.3], "uncorrected_energy_eV": [0.0, 0.92, -0.07, -0.17, -0.12, -0.18, -0.21], "lengths_angstrom": {"Ge86–Ge94": [2.65, 2.67, 2.67, 2.67, 2.67, 3.04, 3.04], "Ge88–Ge91": [3.18, 2.55, 2.42, 2.41, 2.41, 2.46, 2.46], "Ge88–H244": [1.7, 2.01, 2.92, 3.32, 3.85, 3.9, 3.76], "Ge91–H243": [1.53, 1.67, 2.43, 2.9, 4.3, 2.91, 3.72], "Ge91–H244": [1.62, 1.7, 2.26, 2.85, 3.76, 3.36, 3.01], "Ge96–H244": [3.76, 3.12, 3.65, 3.83, 3.71, 3.71, 3.75], "H243–H244": [2.43, 1.19, 0.76, 0.75, 0.74, 0.74, 0.75]}}, "r²SCAN": {"distance_along_it_angstrom": [0.0, 1.11, 2.18, 3.29, 4.53, 5.84, 6.97], "uncorrected_energy_eV": [0.0, 0.08, 0.9, -0.04, -0.19, -0.49, -0.55], "lengths_angstrom": {"Ge88–Ge91": [3.19, 3.15, 2.54, 2.41, 2.4, 2.46, 2.46], "Ge88–H244": [1.69, 1.67, 2.02, 2.96, 3.39, 3.78, 3.81], "Ge91–H243": [1.53, 1.53, 1.67, 2.36, 3.03, 2.84, 3.76], "Ge91–H244": [1.62, 1.64, 1.71, 2.3, 2.99, 3.21, 3.06], "Ge96–H244": [3.74, 3.17, 3.12, 3.66, 3.78, 3.7, 3.76], "H243–H244": [2.42, 2.18, 1.18, 0.76, 0.75, 0.74, 0.74]}}}, "hydrogen's_vibrations_in_r²SCAN": {"moving_atoms_with_all_others_held": ["H243", "H244"], "harmonic_modes_per_cm": {"start": [427, 618, 707, 807, 1873, 2097], "top": ["1261i", 425, 575, 886, 1432, 1664], "end": [216, 246, 313, 355, 424, 4363]}, "zero_point_energy_to_add_eV": {"barrier": {"H": -0.096, "D": -0.068}, "reverse_barrier": {"H": -0.058, "D": -0.041}, "reaction_energy": {"H": -0.038, "D": -0.027}}}, "rates": {"about": "Estimates as (kT/h) exp(−barrier/kT), with any zero-point term above, and with no entropy or tunnelling. They are for atoms that already lie as at that end, so the supply of a reactant isn't in them. A barrier under 0.15 eV has none, nor has a path with no top between its ends, or an end that is held or that lies over a dip. The isotope ratio is from the harmonic partition functions of the modes above. An error of 0.1 eV is a factor of 18 at 125 °C, and of 6 at 400 °C.", "forward at 125 °C": {"log10_per_second": {"HSE06": 2.5, "HISS": 0.6, "r²SCAN": 2.7}, "spread_in_decades": 2.1, "rate_over_that_with_D_for_every_moving_H": 2.5}, "forward at 400 °C": {"log10_per_second": {"HSE06": 7.0, "HISS": 5.9, "r²SCAN": 7.1}, "spread_in_decades": 1.2, "rate_over_that_with_D_for_every_moving_H": 1.8}}, "electrons_in_HSE06": {"gap of Ge, eV": 0.67, "start": {"iao_charges": {"H243": -0.02, "H244": -0.1, "Ge91": 0.68, "Ge88": 0.11, "Ge96": 0.95}, "localised orbitals over the valence edge of Ge": [{"eV": 0.64, "spin": "both", "filling": 0.0, "largest_shares": {"Ge88": 0.12, "H244": 0.06, "Ge91": 0.05, "Ge81": 0.03}}]}, "top": {"iao_charges": {"H243": 0.01, "H244": 0.14, "Ge91": 0.54, "Ge88": -0.1, "Ge96": 0.95}, "localised orbitals over the valence edge of Ge": [{"eV": 0.58, "spin": "both", "filling": 0.0, "largest_shares": {"Ge81": 0.15, "Ge91": 0.1, "H244": 0.09, "Ge90": 0.03}}]}, "end": {"iao_charges": {"H243": 0.0, "H244": 0.02, "Ge91": 0.22, "Ge88": -0.08, "Ge96": 0.93}}}, "ends_in_HSE06": {"start": [{"atom": "H243", "bonds_angstrom": {"Ge91": 1.532}}, {"atom": "H244", "bonds_angstrom": {"Ge91": 1.624, "Ge88": 1.696}, "bond_angles_degrees": [146.3]}, {"atom": "Ge91", "bonds_angstrom": {"H243": 1.532, "H244": 1.624, "O99": 1.821, "Ge81": 2.389}, "bond_angles_degrees": [97.0, 98.9, 100.9, 103.0, 122.3, 127.5]}, {"atom": "Ge88", "bonds_angstrom": {"H244": 1.696, "Ge75": 2.442, "Ge80": 2.454, "Ge96": 2.472}, "bond_angles_degrees": [87.6, 92.7, 109.0, 118.1, 119.1, 127.7]}, {"atom": "Ge96", "bonds_angstrom": {"O107": 1.709, "O98": 1.815, "Ge87": 2.406, "Ge88": 2.472}, "bond_angles_degrees": [99.7, 102.0, 109.0, 109.9, 114.9, 121.3]}], "end": [{"atom": "H243", "bonds_angstrom": {"H244": 0.745}}, {"atom": "H244", "bonds_angstrom": {"H243": 0.745}}, {"atom": "Ge91", "bonds_angstrom": {"O99": 2.011, "Ge88": 2.461, "Ge81": 2.462}, "bond_angles_degrees": [96.9, 99.0, 107.4]}, {"atom": "Ge88", "bonds_angstrom": {"Ge75": 2.439, "Ge80": 2.453, "Ge91": 2.461, "Ge96": 2.478}, "bond_angles_degrees": [102.5, 106.8, 108.7, 108.8, 113.7, 115.5]}, {"atom": "Ge96", "bonds_angstrom": {"O107": 1.721, "O98": 1.84, "Ge87": 2.409, "Ge88": 2.478}, "bond_angles_degrees": [103.9, 104.8, 106.8, 107.5, 112.5, 120.6]}]}, "near_atoms_in_HSE06_angstrom": {"start": {"H244": [0.89, 0.27, -1.39], "H243": [0.55, -0.89, 0.73], "Ge91": [1.7, -0.52, -0.22], "Ge88": [-0.37, 1.34, -1.75], "O99": [2.47, 0.91, 0.6], "O182": [0.37, 0.07, 3.08], "Ge96": [-1.9, 2.47, -0.17], "O98": [-2.91, 1.09, 0.43], "Al133": [1.97, 0.64, 2.4], "Ge80": [-1.63, -0.38, -2.98], "O107": [-1.3, 3.37, 1.15], "O198": [2.66, -1.04, 2.52], "Ge81": [2.93, -1.98, -1.66], "O130": [-2.25, 1.43, 3.15], "Ge75": [1.26, 2.7, -2.95], "Ge95": [-4.12, -0.08, -0.24], "Al161": [0.79, -1.57, 3.78], "O223": [1.02, -3.07, 2.72], "Ge94": [-2.45, -3.65, 0.14], "Ge92": [3.77, 2.24, -0.1], "O105": [-1.68, -3.81, 1.81], "Al156": [-3.8, 1.21, 2.33], "Ge86": [-0.26, -4.5, -1.08], "Al237": [2.81, -3.01, 2.34], "Al160": [-2.03, 3.22, 2.77], "O106": [-4.6, -0.29, 1.48], "O131": [-4.0, -2.99, 1.12], "Ge67": [2.65, 1.14, -4.29], "Ge87": [-3.02, 3.96, -1.69], "O234": [-3.91, 3.0, 1.95], "O207": [-3.8, -2.21, 3.49], "Al153": [-3.34, -3.74, 2.73]}, "top, those over 0.1 Å from the start": {"H244": [0.0, 0.0, 0.0], "H243": [0.57, -0.86, 0.59], "Ge91": [1.6, -0.19, -0.55], "Ge88": [-0.26, 1.21, -1.58], "Ge81": [2.85, -1.96, -1.72]}, "end, those over 0.1 Å from the start": {"H244": [-1.33, -0.9, 1.46], "H243": [-1.94, -1.25, 1.72], "Ge91": [1.22, -0.44, -0.07], "Ge88": [-0.09, 1.09, -1.49], "Ge96": [-1.77, 2.42, -0.23], "Ge80": [-1.5, -0.31, -2.93], "Ge81": [2.7, -1.73, -1.56], "Ge75": [1.21, 2.6, -2.89], "Ge94": [-2.61, -3.67, 0.19], "Ge86": [-0.12, -4.57, -1.3]}}, "other_routes_in_r²SCAN": ["Its top lies 0.56 eV under the given one's, and in it Ge91–H243 doesn't change as named and H243–H244 doesn't change as named.", "Its top lies 0.05 eV over the given one's."], "run_times": ["r²SCAN relaxation in our DFT code (242 atoms): 102 s on 16 vCPUs (AMD EPYC).", "r²SCAN single point with a search for lower states in our DFT code, 5 runs (241 to 243 atoms): 150 to 560 s each on 16 vCPUs (AMD EPYC, AMD EPYC 9R45, Intel Xeon).", "sketches of the reaction's routes from a model of springs: 5 s on 2 vCPUs (AMD EPYC).", "searches for saddles and their ends with a learned potential, and not DFT (243 atoms): 40 s on one shared H100.", "r²SCAN single point in our DFT code, 4 runs (243 atoms): 115 to 182 s each on 16 vCPUs (Intel Xeon).", "r²SCAN relaxation of a reaction's end in our DFT code, 9 runs (241 to 243 atoms): 104 to 1,314 s each on 16 vCPUs (AMD EPYC, Intel Xeon).", "r²SCAN elastic band in our DFT code, 3 runs (243 atoms): 718 to 2,353 s each on 32 vCPUs (Intel Xeon).", "HSE06 relaxation in our DFT code (242 atoms): 231 s on 32 vCPUs (AMD EPYC).", "HSE06 single point with a search for lower states in our DFT code, 5 runs (241 to 243 atoms): 46 to 54 s each on one H100.", "HSE06 relaxation of a reaction's end in our DFT code, 2 runs (243 atoms): 18 to 28 s each on one H100.", "HSE06 elastic band in our DFT code (243 atoms): 171 s on one H100.", "HSE06 relaxation of a reaction's end in our DFT code (241 atoms): 524 s on 32 vCPUs (AMD EPYC).", "HISS single point with a search for lower states in our DFT code, 4 runs (241 to 243 atoms): 61 to 78 s each on one H100.", "HISS single point with a search for lower states in our DFT code (242 atoms): 83 s on one H200.", "r²SCAN displacements of hydrogen in our DFT code, 3 runs (243 atoms): 674 to 1,018 s each on 16 vCPUs (AMD EPYC 9755, Intel Xeon, Intel Xeon 6975P-C)."]}